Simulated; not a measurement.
{"formula": "AgBi2SnS5", "space_group": "Cmc2_1", "property": "Mössbauer parameters", "of": {"nucleus": "119Sn"}, "method": {"name": "r²SCAN+rVV10", "program": "dft", "known_error": "In our tests its isomer shifts missed 27 measured ones by 0.12 mm/s on average, and its splittings were typically a quarter off, and too large for tin(II)."}, "notes": ["The parameters are for atoms at rest. Velocities are for the γ ray of 23.87 keV. The splitting has the sign of eQVzz, for the excited level's tabulated quadrupole moment Q of −132 mb (Stone, IAEA, INDC(NDS)-0833, 2021).", "The isomer shift is against CaSnO₃ or SnO₂, from the density at the nucleus by a straight line that is fitted to the measured shifts of 27 sites. How well it ranks similar crystals hasn't been tested.", "Spin–orbit coupling is left out, which can move the gradients at and beside Bi and Sn. In our tests it moved some heavy elements' by next to nothing, and Bi's in Bi₂Se₃ by over half.", "The remaining notes are on the crystal's structure and ground state.", "r²SCAN+rVV10 puts Cu's and Ag's filled d levels too high, so such a compound's gap is typically 0.6 to 1.1 eV too narrow, and can close."], "values": {"sites": {"Sn": {"isomer_shift_mm_per_s": 2.49, "quadrupole_splitting_mm_per_s": 0.08, "Vzz_1e21_V_per_m2": -0.86, "asymmetry": 0.61, "Vzz_axis": "along a"}}}, "structure": {"cell": {"a": 3.863, "b": 16.663, "c": 13.317}, "sites": [["Ag", "4a", 0, 0.0553, 0], ["Bi", "4a", 0, 0.3672, 0.1877], ["Bi", "4a", 0, 0.4206, 0.7909], ["Sn", "4a", 0, 0.268, 0.4353], ["S", "4a", 0, 0.0021, 0.6684], ["S", "4a", 0, 0.1149, 0.4323], ["S", "4a", 0, 0.2154, 0.0606], ["S", "4a", 0, 0.2304, 0.7722], ["S", "4a", 0, 0.4343, 0.3748]], "relaxed_in": "r²SCAN+rVV10", "starting_structure": "a calculated one from the Alexandria database"}, "ground_state": {"method": "r²SCAN+rVV10", "program": "dft", "energy_above_hull_meV_per_atom": 96, "magnetic_order": "none"}, "notes_on_the_results": {"notes": ["At Sn, a coarser mesh of k-points changes the quadrupole splitting by 0.01 mm/s.", "By Löwdin's projections, Sn's valence shell holds 1.53 s and 1.89 p electrons, of which the p orbital along the axis of Vzz holds 0.62 electrons, and the two across it 0.63 each on average. These counts move charge from anions to cations, so they compare only between sites with like neighbours, and to about 0.03 electron. In our tests an imbalance of under 0.2 electron followed the gradient poorly. In a few test crystals an s electron was worth about +3.6 mm/s of shift, and a p electron −0.4."]}, "run_times": {"this_property": ["r²SCAN+rVV10 single point with electric field gradients, 2 runs (18 atoms): 33 s (240 k-points) and 51 s (480 k-points) on 16 vCPUs (AMD EPYC).", "r²SCAN+rVV10 single point (18 atoms, 240 k-points): 47 s on 16 vCPUs (AMD EPYC).", "Together these used 35 vCPU-minutes."]}}